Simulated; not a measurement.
{"formula": "NbTiAlC", "space_group": "P6_3/mmc", "property": "random alloy", "of": {"alloy": "(Nb1-xTix)2AlC", "x": 0.5}, "method": {"name": "r²SCAN on a special quasirandom cell of 64 atoms, at 0 K and without the entropy of mixing", "program": "The DFT code, and icet 4.0 for the arrangement", "known_error": "We have no test on such alloys, and in our tests on eight alloys of two metals, the mixing energy missed the measured or fitted one by 17 meV per atom on average, and by 48 in Cu–Au."}, "notes": ["Neither end member was found to have moments, and the cell was calculated without spin.", "The distances are means over each shared site's 3 nearest atoms.", "The formation energy is relative to ω-Ti (lower in r²SCAN than its usual form), bcc Nb, fcc Al and graphite."], "structure": {"cell": {"a": 3.077, "c": 13.832}, "sites": [[{"Nb": 0.5, "Ti": 0.5}, "4f", "1/3", "2/3", 0.5869], ["Al", "2c", "1/3", "2/3", 0.25], ["C", "2a", 0, 0, 0]], "relaxed_in": "r²SCAN", "starting_structure": "one between the relaxed Nb2AlC and Ti2AlC, both begun in the structure of Nb2AlC, which is a calculated one from the Materials Project"}, "values": {"mixing_energy_meV_per_atom": -16.8, "interaction_parameter_eV_per_shared_site": -0.134, "formation_energy_eV_per_atom": -0.711, "density_g_per_cm3": 5.26, "volume_Å3_per_atom": 14.18, "volume_above_vegards_law_percent": -0.2, "mean_nearest_neighbour_distances_Å": {"Nb–C": 2.17, "Ti–C": 2.12}}, "ground_state": {"method": "r²SCAN", "program": "dft", "energy_above_hull_meV_per_atom": 8}, "notes_on_the_results": {"notes": ["Among measured and predicted phases the hull is of Nb3Al2C (P4_132) and Ti3AlC2 (P6_3/mmc), and lies 25 meV per atom below the end members in this structure, from which the mixing energy is taken.", "The mixing energy takes the end members on the cell's own k-points, and would be −17.2 meV per atom with them on their usual meshes. In our tests on small cells of metals, the k-points left errors of up to 4 meV per atom in the mixing energy.", "The structure is the supercell's average, in Nb2AlC's symmetry, and the atoms lie up to 0.06 Å from its sites. A learned potential took the relaxation's first steps, and DFT finished it.", "Another structure of this formula, one from the Materials Project in space group P-3m1, lies 13 meV per atom above the crystal."]}, "run_times": {"this_property": ["r²SCAN single point, 5 runs (8 atoms): from 5 s (363 k-points, light settings) to 11 s (363 k-points, spin-polarised, light settings) on 4 vCPUs, summing to 41 s.", "r²SCAN relaxation (8 atoms, 432 k-points, 4 steps): 6 s on 4 vCPUs (AMD EPYC 9R45).", "r²SCAN single point with band energies (8 atoms, 507 k-points, bands at 164 k-points): 10 s on 4 vCPUs (Intel Xeon 6975P-C).", "The learned potential PET-MAD, first guess at the structure, which DFT may not use (8 atoms): 13 s on 4 vCPUs (Intel Xeon).", "r²SCAN single point, 5 runs (8 atoms): from 6 s (432 k-points, light settings) to 10 s (1,024 k-points) on 4 vCPUs (AMD EPYC), summing to 41 s.", "r²SCAN single point, 3 runs: from 12 s (8 atoms, 864 k-points) to 2.5 min (64 atoms, 108 k-points) on 16 vCPUs (AMD EPYC), summing to 3.0 min.", "r²SCAN relaxation (8 atoms, 432 k-points, 5 steps): 9 s on 4 vCPUs (AMD EPYC).", "r²SCAN relaxation (64 atoms, 60 k-points, 4 steps): 89 s on 16 vCPUs (AMD EPYC).", "r²SCAN single point with band energies (8 atoms, 507 k-points, bands at 164 k-points): 10 s on 4 vCPUs (AMD EPYC).", "The learned potential PET-MAD, relaxations of the shaken end members, with the choice of their supercell (64 atoms): 25 s on 4 vCPUs (AMD EPYC).", "icet and the learned potential PET-MAD, search for a special quasirandom structure, and its relaxation to start DFT from (64 atoms): 28 s on 4 vCPUs (AMD EPYC).", "Together these used 84 vCPU-minutes.", "Its runs, timed or not, include those on its pure end members."]}}